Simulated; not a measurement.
{"formula": "Zr5Fe4Zn", "space_group": "P4/mmm", "property": "electric field gradients and quadrupole couplings", "method": {"name": "r²SCAN", "program": "dft", "known_error": "In our tests on 74 crystals, none a known magnet or with a U, 83 quadrupole couplings lay typically 10% from the measured ones, but small ones can be far off, and in four salts with nearly degenerate d orbitals Fe's Mössbauer splittings were mostly 1.6 to 3 times too large."}, "notes": ["The gradients are for atoms at rest. Vzz is the tensor's principal value of largest size. A coupling is the size of eQVzz/h, for the isotope's tabulated quadrupole moment Q (Stone, IAEA, INDC(NDS)-0833, 2021). A site's number counts its element's sites in the structure's order.", "The gradients are those of the magnetic state, whose order, uneven filling of the orbitals or slight distortion can give a site a gradient or an asymmetry that the structure's symmetry forbids. Where it makes a site's atoms differ, the largest is given. An NQR line leaves out the hyperfine field of that order, which would split it.", "The remaining notes are on the crystal's structure and ground state.", "r²SCAN puts the magnetic metals Cr, Fe and Co too low in energy beside many of their compounds, so one that has been made can seem unstable, most of all where that element is among its competing phases.", "r²SCAN can give a metal moments that are too large, or that the real one lacks, and can choose the wrong order."], "caution": "Some of these results are doubtful; see the notes after them.", "structure": {"cell": {"a": 3.229, "c": 16.031}, "sites": [["Zr", "1a", 0, 0, 0], ["Zr", "2g", 0, 0, 0.1953], ["Zr", "2g", 0, 0, 0.3901], ["Fe", "2h", 0.5, 0.5, 0.0981], ["Fe", "2h", 0.5, 0.5, 0.296], ["Zn", "1d", 0.5, 0.5, 0.5]], "relaxed_in": "r²SCAN", "starting_structure": "a calculated one from the Alexandria database"}, "values": {"sites": {"Zr1": {"Vzz_1e21_V_per_m2": 1.62, "asymmetry": 0.0, "isotope": "91Zr", "quadrupole_coupling_size_MHz": 6.89, "highest_NQR_line_MHz": 2.07}, "Zr2": {"Vzz_1e21_V_per_m2": 1.47, "asymmetry": 0.0, "isotope": "91Zr", "quadrupole_coupling_size_MHz": 6.25, "highest_NQR_line_MHz": 1.88}, "Zr3": {"Vzz_1e21_V_per_m2": 0.98, "asymmetry": 0.0, "isotope": "91Zr", "quadrupole_coupling_size_MHz": 4.16, "highest_NQR_line_MHz": 1.25}, "Fe1": {"Vzz_1e21_V_per_m2": -1.17, "asymmetry": 0.0}, "Fe2": {"Vzz_1e21_V_per_m2": -0.31, "asymmetry": 0.0}, "Zn": {"Vzz_1e21_V_per_m2": 0.1, "asymmetry": 0.0, "Vzz_axis": "along c", "isotope": "67Zn", "quadrupole_coupling_size_MHz": 0.29, "highest_NQR_line_MHz": 0.087}}}, "ground_state": {"method": "r²SCAN", "program": "dft", "energy_above_hull_meV_per_atom": 95, "magnetic_order": "antiferromagnetic"}, "notes_on_the_results": {"notes": ["At Zn, a coarser mesh of k-points changes the gradient by 12%.", "At Zr1, Zr2, Zr3, Fe1 and Fe2, a coarser mesh of k-points may change the gradient by up to a quarter, or by 0.04 × 10²¹ V/m² where it is small."]}, "run_times": {"this_property": ["r²SCAN single point with electric field gradients, 2 runs (10 atoms, spin-polarised): 79 s (1,176 k-points) and 1.9 min (2,400 k-points) on 16 vCPUs (AMD EPYC)."]}}